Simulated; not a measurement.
{"formula": "ScZr2Al3", "space_group": "Imma", "property": "relaxed structure and formation energy", "method": {"name": "r²SCAN", "program": "dft", "known_error": "On alloys and other crystals with few anions or none in our tests, it missed measured formation enthalpies by 0.05 eV per atom and volumes by 1.5% on average. Its competing phases and elements may have used any of our builds. Put on one zero, their energies agreed within 0.13 meV per atom in nine of ten, but about one magnetic run in fifty ended in another state."}, "notes": ["A learned potential took the relaxation's first steps, and DFT finished it. No distortion of lower symmetry was looked for, except any that an order of spins or orbitals brings, so the crystal may be unstable against one.", "The hull is built from a list of measured and predicted phases of these elements, in the same method. Most of those were relaxed by a learned potential and then loosely by DFT, which in a few left the potential's cell as it was.", "In our tests the cohesive energies of 22 transition metals missed by 0.4 eV per atom on average, and a compound carries its elements' errors in proportion.", "The states at the Fermi level are averaged over about 0.1 eV.", "A label such as Zr1 counts that element's sites, in the structure's order.", "The formation energy is relative to hcp Sc (ferromagnetic in r²SCAN, unlike the real metal; the moments lower that metal by about 40 meV per Sc atom), ω-Zr (lower in r²SCAN than its usual form) and fcc Al.", "Our list of phases has no other structure of this formula, so none was compared.", "This is the lowest state found from eight collinear starts."], "values": {"formation_energy_eV_per_atom": -0.47, "energy_above_hull_meV_per_atom": 51, "cohesive_energy_eV_per_atom": 4.83, "band_gap_eV": 0.0, "states_at_fermi_level_per_eV_per_atom": 0.72, "unenhanced_sommerfeld_coefficient_mJ_per_K2_per_mol_of_atoms": 1.7, "density_g_per_cm3": 4.44, "volume_Å3_per_atom": 19.23, "magnetic_order": "none", "dimensions_of_bonding": 3, "is_polar": false, "nearest_neighbours_Å": {"Zr–Al": 2.97, "Sc–Al": 3.0}, "neighbours": {"Sc": "8 Al at 3.00 Å, 2 Sc at 3.03 Å and 2 Zr at 3.05 Å [cuboctahedron]", "Zr1": "8 Al (2 at 2.97 and 6 at 2.99 Å), 2 Sc at 3.05 Å and 2 Zr at 3.05 Å [cuboctahedron]", "Zr2": "8 Al (6 at 2.98 and 2 at 3.00 Å) and 4 Zr (2 at 3.02 and 2 at 3.05 Å) [cuboctahedron]", "Al1": "6 Zr (4 at 2.99 and 2 at 3.00 Å), 2 Sc at 3.00 Å and 4 Al at 3.03 Å [cuboctahedron]", "Al2": "5 Zr (1 at 2.97, 3 at 2.98 and 1 at 2.99 Å), 3 Sc at 3.00 Å and 4 Al (2 at 3.03 and 2 at 3.06 Å) [cuboctahedron]"}, "lowest_mixture_of_other_formulas": [{"formula": "Zr6Al7", "space_group": "R-3m", "share_of_atoms": 0.433, "formation_energy_eV_per_atom": -0.558, "structure_is_by_analogy": true}, {"formula": "ScAl", "space_group": "Pbam", "share_of_atoms": 0.333, "formation_energy_eV_per_atom": -0.479, "structure_is_from": "OQMD"}, {"formula": "Zr4Al3", "space_group": "P6/mmm", "share_of_atoms": 0.233, "formation_energy_eV_per_atom": -0.512, "structure_is_from": "the Materials Project"}], "energy_above_that_mixture_meV_per_atom": 51}, "structure": {"cell": {"a": 4.297, "b": 8.323, "c": 12.908}, "sites": [["Sc", "4e", 0, 0.25, 0.1674], ["Zr", "4e", 0, 0.25, 0.5001], ["Zr", "4e", 0, 0.25, 0.8324], ["Al", "4a", 0, 0, 0], ["Al", "8h", 0, 0.0016, 0.6656]], "relaxed_in": "r²SCAN", "before_relaxation": {"source": "a calculated one from the Alexandria database", "space_group": "Imma", "cell": {"a": 4.315, "b": 8.304, "c": 12.953}, "sites": [["Sc", "4e", 0, 0.25, 0.1673], ["Zr", "4e", 0, 0.25, 0.5001], ["Zr", "4e", 0, 0.25, 0.8323], ["Al", "4a", 0, 0, 0], ["Al", "8h", 0, 0.0011, 0.6656]]}}, "run_times": {"relaxation_and_ground_state": ["The learned potential PET-MAD, first guess at the structure, which DFT may not use (12 atoms): 10 s on 4 vCPUs (Intel Xeon).", "r²SCAN single point, 7 runs (12 atoms): from 8 s (144 k-points, light settings) to 33 s (135 k-points, spin-polarised, light settings) on 4 vCPUs, summing to 2.2 min.", "r²SCAN single point, 5 runs: from 9 s (12 atoms, 400 k-points) to 71 s (24 atoms, 72 k-points, spin-polarised, light settings) on 16 vCPUs, summing to 3.0 min.", "r²SCAN relaxation, 3 runs (12 atoms): from 12 s (400 k-points, 4 steps) to 25 s (189 k-points, spin-polarised, 5 steps) on 16 vCPUs, summing to 54 s.", "r²SCAN single point with band energies (12 atoms, 189 k-points, bands at 166 k-points): 10 s on 16 vCPUs (Intel Xeon).", "Together these used 75 vCPU-minutes."]}}